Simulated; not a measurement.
{"material": "Mg on H-terminated diamond(110)", "family": "contacts to diamond", "design": {"semiconductor": "diamond", "face": "(110)", "contact": "Mg", "termination": "H"}, "name": "Mg on H-terminated diamond(110)", "semiconductor": "diamond", "semiconductor_face": "(110)", "contact": "Mg", "contact_structure": "hcp", "contact_space_group": "P6_3/mmc", "spin": "none, so any magnetic order is left out", "terminating_element": "H", "segregated_element": null, "method": "Periodic cells of alternating semiconductor and contact, each with two interfaces and its own orientation of the contact, which takes the strain. The learned potential PET-MAD chose each cell's endings and arrangement. Our DFT code then relaxed all but the semiconductor's middle in r²SCAN (PAW, 480 eV). A barrier joins r²SCAN's Fermi level to the bulk's HSE06 band edges through the electrostatic potential in that middle, with spin–orbit coupling in the valence edge. It and the interface energy are means of the cell's two interfaces. The interface energy is against the bulk semiconductor and the strained contact, whose strain energy is the learned potential's, at the chemical potentials given, which are in the middle of any range that is left free, and against the pure element for any added atoms. That with no reservoir has each cell at the potentials that favour it least, of those that the two crystals allow. A relaxation has settled once its forces are under 0.12 eV/Å and the next step promises under 0.03 eV, or once they are under 0.35 eV/Å and two steps have gained under 0.03 eV.", "check_against_measurements": {"summary": "This method failed its comparison with measurements on such contacts. Against published hole barriers of 38 contacts on bare or terminated diamond, it was 0.62 eV off (root mean square), and 0.31 eV too high on average. The difference between two contacts or terminations was 0.66 eV off, which ties with the 0.67 eV of predicting none. Compounds and interface energies are unchecked. That comparison came before terminated faces were made to keep their order, and a rerun of most of those cases was no better. The calculated gap is 5.30 eV, against a measured 5.47 (as quoted by Baumann and Nemanich, Journal of Applied Physics 83, 2072, 1998). So these values are this method's, and aren't known to be a real contact's.", "properties": {}}, "notes": ["with one cell, the barrier is that of the arrangement found, and another search could give a different one", "the interface energy includes the added atoms' binding, against their own gas or crystal, so it can be negative", "every interface is clean and at 0 K; the search lets the outer 3 to 4 Å of each crystal mix, which for a reactive metal can take up most or all of the contact, as that may be only 11 Å thick", "the search is short and can miss the lowest arrangement, and the barriers have no image lowering or band bending", "the k-mesh is shifted to leave out the zone's centre, so states at a band's very edge aren't sampled; a negative barrier means that the Fermi level lies in the band, and its size is rough", "VASP supplied the band edges' small steps from the k-mesh to the true extrema, and the spin–orbit shift", "each face has one terminating atom for each of its outer atoms, and the search favoured arrangements that keep that layer on it under the contact"], "caution": "Some of these results are doubtful; see the notes after them.", "electron_barrier_eV": 4.9, "hole_barrier_eV": 0.4, "hse06_band_gap_eV": 5.3, "interface_energy_J_per_m2": -0.16, "interface_energy_with_no_reservoir_J_per_m2": -0.16, "values_are": "means over the cells", "cells_without_a_result": 0, "barrier_standard_error_eV": 0.14, "barrier_standard_error_is": "from the 0.14 eV by which such a contact's cells usually scatter", "chemical_potentials_against_the_elements_eV": {"C": 0.0, "Mg": 0.0}, "cells": [{"contact_face": "(10-11)", "contact_strains_percent": [2.9, -6.3], "area_angstrom2": 35.9, "formula": "C120H16Mg24", "electron_barrier_eV": 4.9, "hole_barrier_eV": 0.4, "interface_energy_J_per_m2": -0.16, "k_mesh": [6, 6, 1], "largest_force_eV_per_angstrom": 0.227, "relaxation_settled": true, "thickest_mixed_layer_angstrom": 0.0, "contact_atoms": 24, "contact_atoms_over_3.6_angstrom_from_the_semiconductors": 24, "structure_from_the_learned_potential": {"lattice_angstrom": [[5.035, 3.561, 0.0], [-5.035, 3.561, 0.0], [3.046, -0.195, 39.515]], "species": ["Mg", "Mg", "Mg", "Mg", "Mg", "Mg", "Mg", "Mg", "H", "H", "H", "H", "H", "H", "H", "H", "C", "C", "C", "C", "C", "C", "C", "C", "C", "C", "C", "C", "C", "C", "C", "C", "C", "C", "C", "C", "C", "C", "C", "C", "C", "C", "C", "C", "C", "C", "C", "C", "C", "C", "C", "C", "C", "C", "C", "C", "C", "C", "C", "C", "C", "C", "C", "C", "C", "C", "C", "C", "C", "C", "C", "C", "C", "C", "C", "C", "C", "C", "C", "C", "C", "C", "C", "C", "C", "C", "C", "C", "C", "C", "C", "C", "C", "C", "C", "C", "C", "C", "C", "C", "C", "C", "C", "C", "C", "C", "C", "C", "C", "C", "C", "C", "C", "C", "C", "C", "C", "C", "C", "C", "C", "C", "C", "C", "C", "C", "C", "C", "C", "C", "C", "C", "C", "C", "C", "C", "H", "H", "H", "H", "H", "H", "H", "H", "Mg", "Mg", "Mg", "Mg", "Mg", "Mg", "Mg", "Mg", "Mg", "Mg", "Mg", "Mg", "Mg", "Mg", "Mg", "Mg"], "cartesian_positions_angstrom": [[-2.106, 4.957, -16.667], [0.412, 3.177, -16.668], [0.661, 6.418, -16.44], [3.179, 4.638, -16.438], [-1.777, 3.128, -14.119], [0.739, 1.344, -14.12], [0.915, 4.634, -13.919], [3.432, 2.852, -13.916], [-1.262, 1.203, -10.322], [-2.52, 3.257, -10.311], [0.0, 6.806, -10.323], [1.256, 1.202, -10.317], [-1.266, 4.76, -10.32], [-0.004, 3.248, -10.32], [1.257, 4.762, -10.316], [2.512, 3.248, -10.32], [-2.518, 2.649, -9.403], [1.257, 1.8, -9.403], [-0.002, 2.648, -9.407], [-0.001, 6.212, -9.406], [-1.26, 1.799, -9.407], [-1.261, 5.362, -9.408], [2.516, 2.649, -9.406], [1.258, 5.36, -9.402], [3.774, 4.449, -8.18], [-1.26, 4.449, -8.18], [1.261, 4.446, -8.175], [-2.517, 3.56, -8.175], [-3.777, 4.447, -8.176], [-0.003, 0.002, -8.177], [-0.0, 3.562, -8.181], [2.519, 3.558, -8.176], [1.254, 5.338, -6.917], [-1.263, 1.778, -6.92], [-1.259, 5.338, -6.917], [-0.003, 6.233, -6.916], [-0.003, 2.671, -6.92], [1.258, 1.779, -6.917], [2.517, 2.668, -6.917], [-2.523, 2.669, -6.914], [1.26, 4.451, -5.66], [2.517, 3.555, -5.658], [-1.258, 4.453, -5.658], [-0.0, 3.559, -5.662], [3.774, 4.451, -5.662], [-3.777, 4.451, -5.661], [-0.002, -0.001, -5.658], [-2.516, 3.561, -5.661], [2.52, 2.665, -4.402], [0.0, 2.666, -4.404], [1.258, 5.341, -4.404], [0.0, 6.229, -4.403], [-1.256, 5.341, -4.403], [-2.522, 2.67, -4.406], [1.26, 1.78, -4.405], [-1.262, 1.782, -4.407], [-2.518, 3.561, -3.147], [1.259, 4.451, -3.147], [0.0, 0.0, -3.147], [-1.259, 4.451, -3.147], [0.0, 3.561, -3.147], [-1.259, 0.89, -3.147], [2.518, 3.561, -3.147], [1.259, 0.89, -3.147], [-1.259, 5.341, -1.888], [-2.518, 2.67, -1.888], [1.259, 1.78, -1.888], [0.0, 6.231, -1.888], [1.259, 5.341, -1.888], [0.0, 2.67, -1.888], [-1.259, 1.78, -1.888], [2.518, 2.67, -1.888], [0.0, 0.0, -0.629], [-1.259, 4.451, -0.629], [2.518, 3.561, -0.629], [1.259, 0.89, -0.629], [-2.518, 3.561, -0.629], [1.259, 4.451, -0.629], [0.0, 3.561, -0.629], [-1.259, 0.89, -0.629], [1.259, 1.78, 0.629], [0.0, 6.231, 0.629], [-1.259, 1.78, 0.629], [2.518, 2.67, 0.629], [-1.259, 5.341, 0.629], [-2.518, 2.67, 0.629], [1.259, 5.341, 0.629], [0.0, 2.67, 0.629], [2.518, 3.561, 1.888], [1.259, 0.89, 1.888], [0.0, 3.561, 1.888], [-1.259, 0.89, 1.888], [0.0, 0.0, 1.888], [-1.259, 4.451, 1.888], [-2.518, 3.561, 1.888], [1.259, 4.451, 1.888], [-1.259, 1.78, 3.147], [2.518, 2.67, 3.147], [1.259, 5.341, 3.147], [0.0, 2.67, 3.147], [1.259, 1.78, 3.147], [0.0, 6.231, 3.147], [-1.259, 5.341, 3.147], [-2.518, 2.67, 3.147], [2.52, 3.563, 4.407], [3.779, 4.455, 4.407], [-2.52, 3.565, 4.407], [-3.78, 4.456, 4.408], [0.001, 3.567, 4.406], [1.261, 4.455, 4.406], [-1.259, 4.454, 4.405], [-0.0, 0.002, 4.408], [2.513, 2.673, 5.666], [-1.258, 1.782, 5.663], [-1.262, 5.344, 5.66], [1.258, 5.342, 5.661], [1.256, 1.779, 5.665], [0.001, 2.674, 5.661], [-2.519, 2.674, 5.666], [-0.002, 6.231, 5.665], [2.515, 3.568, 6.921], [1.255, 4.452, 6.918], [3.775, 4.451, 6.92], [-1.262, 4.454, 6.918], [-0.006, 3.568, 6.919], [-2.519, 3.568, 6.924], [-0.006, 0.003, 6.923], [-3.783, 4.45, 6.922], [-1.262, 1.801, 8.151], [-0.001, 2.66, 8.152], [-2.524, 2.656, 8.154], [2.519, 2.656, 8.149], [-0.003, 6.216, 8.149], [1.252, 5.364, 8.145], [-1.258, 5.365, 8.143], [1.259, 1.805, 8.151], [-1.265, 1.199, 9.063], [0.006, 3.258, 9.066], [-1.259, 4.753, 9.048], [-2.523, 3.253, 9.068], [1.258, 4.774, 9.064], [2.519, 3.26, 9.059], [-0.001, 6.822, 9.058], [1.267, 1.217, 9.072], [2.298, 3.094, 12.776], [-0.212, 4.882, 12.797], [-2.558, 2.826, 12.977], [-0.044, 1.038, 12.986], [-2.491, 4.873, 15.298], [0.025, 3.088, 15.303], [2.79, 4.551, 15.522], [0.277, 6.336, 15.534], [0.317, 1.288, 17.82], [-2.202, 3.067, 17.816], [3.106, 2.727, 18.043], [0.587, 4.505, 18.045], [3.146, 4.807, 20.33], [0.628, 6.588, 20.331], [0.899, 2.685, 20.558], [-1.619, 4.465, 20.556]]}, "structure_relaxed_in_r2scan": {"lattice_angstrom": [[5.035, 3.561, 0.0], [-5.035, 3.561, 0.0], [3.281, -0.336, 39.341]], "species": ["Mg", "Mg", "Mg", "Mg", "Mg", "Mg", "Mg", "Mg", "H", "H", "H", "H", "H", "H", "H", "H", "C", "C", "C", "C", "C", "C", "C", "C", "C", "C", "C", "C", "C", "C", "C", "C", "C", "C", "C", "C", "C", "C", "C", "C", "C", "C", "C", "C", "C", "C", "C", "C", "C", "C", "C", "C", "C", "C", "C", "C", "C", "C", "C", "C", "C", "C", "C", "C", "C", "C", "C", "C", "C", "C", "C", "C", "C", "C", "C", "C", "C", "C", "C", "C", "C", "C", "C", "C", "C", "C", "C", "C", "C", "C", "C", "C", "C", "C", "C", "C", "C", "C", "C", "C", "C", "C", "C", "C", "C", "C", "C", "C", "C", "C", "C", "C", "C", "C", "C", "C", "C", "C", "C", "C", "C", "C", "C", "C", "C", "C", "C", "C", "C", "C", "C", "C", "C", "C", "C", "C", "H", "H", "H", "H", "H", "H", "H", "H", "Mg", "Mg", "Mg", "Mg", "Mg", "Mg", "Mg", "Mg", "Mg", "Mg", "Mg", "Mg", "Mg", "Mg", "Mg", "Mg"], "cartesian_positions_angstrom": [[-2.142, 5.019, -16.631], [0.376, 3.238, -16.63], [0.74, 6.352, -16.334], [3.258, 4.572, -16.334], [-1.786, 3.129, -13.968], [0.73, 1.347, -13.967], [0.979, 4.562, -13.64], [3.495, 2.779, -13.638], [-1.256, 1.208, -10.331], [-2.518, 3.242, -10.332], [0.004, 6.803, -10.333], [1.264, 1.206, -10.334], [-1.259, 4.765, -10.332], [0.002, 3.243, -10.331], [1.262, 4.765, -10.332], [2.521, 3.244, -10.333], [-2.516, 2.651, -9.413], [1.263, 1.797, -9.416], [0.003, 2.652, -9.412], [0.002, 6.211, -9.414], [-1.257, 1.798, -9.412], [-1.256, 5.357, -9.413], [2.521, 2.651, -9.414], [1.261, 5.359, -9.414], [3.778, 4.446, -8.183], [-1.257, 4.447, -8.18], [1.261, 4.449, -8.183], [-2.516, 3.563, -8.183], [-3.774, 4.448, -8.184], [0.003, 0.002, -8.185], [0.002, 3.565, -8.181], [2.519, 3.563, -8.183], [1.258, 5.34, -6.921], [-1.258, 1.778, -6.922], [-1.259, 5.34, -6.919], [-0.0, 6.232, -6.923], [-0.0, 2.67, -6.922], [1.259, 1.779, -6.922], [2.519, 2.67, -6.922], [-2.518, 2.67, -6.923], [1.258, 4.449, -5.665], [2.518, 3.559, -5.664], [-1.26, 4.449, -5.662], [-0.0, 3.559, -5.665], [3.777, 4.448, -5.665], [-3.776, 4.45, -5.664], [0.001, -0.001, -5.664], [-2.518, 3.558, -5.664], [2.517, 2.67, -4.405], [-0.002, 2.671, -4.405], [1.259, 5.339, -4.407], [0.001, 6.231, -4.405], [-1.259, 5.341, -4.405], [-2.518, 2.67, -4.406], [1.258, 1.78, -4.406], [-1.26, 1.778, -4.407], [-2.518, 3.561, -3.147], [1.259, 4.451, -3.147], [0.0, 0.0, -3.147], [-1.259, 4.451, -3.147], [0.0, 3.561, -3.147], [-1.259, 0.89, -3.147], [2.518, 3.561, -3.147], [1.259, 0.89, -3.147], [-1.259, 5.341, -1.888], [-2.518, 2.67, -1.888], [1.259, 1.78, -1.888], [0.0, 6.231, -1.888], [1.259, 5.341, -1.888], [0.0, 2.67, -1.888], [-1.259, 1.78, -1.888], [2.518, 2.67, -1.888], [0.0, 0.0, -0.629], [-1.259, 4.451, -0.629], [2.518, 3.561, -0.629], [1.259, 0.89, -0.629], [-2.518, 3.561, -0.629], [1.259, 4.451, -0.629], [0.0, 3.561, -0.629], [-1.259, 0.89, -0.629], [1.259, 1.78, 0.629], [0.0, 6.231, 0.629], [-1.259, 1.78, 0.629], [2.518, 2.67, 0.629], [-1.259, 5.341, 0.629], [-2.518, 2.67, 0.629], [1.259, 5.341, 0.629], [0.0, 2.67, 0.629], [2.518, 3.561, 1.888], [1.259, 0.89, 1.888], [0.0, 3.561, 1.888], [-1.259, 0.89, 1.888], [0.0, 0.0, 1.888], [-1.259, 4.451, 1.888], [-2.518, 3.561, 1.888], [1.259, 4.451, 1.888], [-1.259, 1.78, 3.147], [2.518, 2.67, 3.147], [1.259, 5.341, 3.147], [0.0, 2.67, 3.147], [1.259, 1.78, 3.147], [0.0, 6.231, 3.147], [-1.259, 5.341, 3.147], [-2.518, 2.67, 3.147], [2.517, 3.56, 4.404], [3.776, 4.453, 4.405], [-2.517, 3.562, 4.402], [-3.778, 4.451, 4.406], [0.004, 3.561, 4.405], [1.26, 4.453, 4.408], [-1.256, 4.452, 4.404], [-0.001, 0.0, 4.406], [2.519, 2.673, 5.664], [-1.258, 1.78, 5.665], [-1.256, 5.343, 5.663], [1.26, 5.343, 5.665], [1.26, 1.779, 5.664], [0.002, 2.67, 5.662], [-2.516, 2.675, 5.662], [0.002, 6.234, 5.664], [2.518, 3.568, 6.922], [1.257, 4.449, 6.928], [3.778, 4.449, 6.926], [-1.255, 4.45, 6.923], [0.001, 3.561, 6.924], [-2.515, 3.567, 6.922], [0.004, 0.006, 6.927], [-3.772, 4.451, 6.93], [-1.257, 1.8, 8.157], [0.004, 2.647, 8.152], [-2.515, 2.656, 8.154], [2.517, 2.657, 8.153], [0.006, 6.214, 8.156], [1.262, 5.36, 8.159], [-1.256, 5.364, 8.153], [1.261, 1.797, 8.163], [-1.257, 1.209, 9.076], [0.004, 3.238, 9.07], [-1.258, 4.774, 9.074], [-2.516, 3.25, 9.072], [1.263, 4.768, 9.076], [2.517, 3.251, 9.071], [0.007, 6.808, 9.072], [1.263, 1.203, 9.08], [2.175, 3.202, 12.585], [-0.342, 4.983, 12.586], [-2.622, 2.866, 12.915], [-0.105, 1.085, 12.918], [-2.644, 4.977, 15.303], [-0.126, 3.197, 15.303], [2.745, 4.54, 15.596], [0.228, 6.32, 15.597], [0.249, 1.351, 17.759], [-2.269, 3.131, 17.759], [3.18, 2.637, 18.073], [0.662, 4.418, 18.074], [3.211, 4.807, 20.245], [0.694, 6.587, 20.245], [1.112, 2.528, 20.562], [-1.405, 4.308, 20.562]]}}], "notes_on_the_results": {"notes": ["at hole barriers under 0.59 eV the Fermi level is inside r²SCAN's own valence band, whose holes may hold the barrier up"]}, "run_times": ["structure search with the learned potential PET-MAD (160 atoms): 841 s on 16 vCPUs (Intel Xeon).", "r²SCAN relaxation in our DFT code (160 atoms): 305 s on 16 vCPUs (Intel Xeon).", "r²SCAN single point in our DFT code (160 atoms): 646 s on 16 vCPUs (Intel Xeon)."]}